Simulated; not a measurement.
{"formula": "Zr2Ni2Bi", "space_group": "P4/mbm", "property": "relaxed structure and formation energy", "method": {"name": "r²SCAN", "program": "dft", "known_error": "On compounds other than oxides and halides in our tests, it missed measured formation enthalpies by 0.06 eV per atom and volumes by 1.6% on average. Its competing phases and elements may have used any of our builds. Put on one zero, their energies agreed within 0.13 meV per atom in nine of ten, but about one magnetic run in fifty ended in another state."}, "notes": ["A learned potential took the relaxation's first steps, and DFT finished it. No distortion of lower symmetry was looked for, except any that an order of spins or orbitals brings, so the crystal may be unstable against one.", "The values with spin–orbit coupling rest on a further run, with no atom moved. All the others leave it out. In our tests on four compounds of Pb, formation energies lay 0.12 eV per atom below measured enthalpies on average without the coupling, and 0.03 below with it.", "The hull is built from a list of measured and predicted phases of these elements, in the same method. Most of those were relaxed by a learned potential and then loosely by DFT, which in a few left the potential's cell as it was.", "In our tests the cohesive energies of 22 transition metals missed by 0.4 eV per atom on average, and a compound carries its elements' errors in proportion.", "Without spin–orbit coupling, which lowers free atoms of Tl, Pb, Bi and Po, the cohesive energy is too high.", "The states at the Fermi level are averaged over about 0.1 eV.", "The formation energy is relative to ω-Zr (lower in r²SCAN than its usual form), ferromagnetic fcc Ni and rhombohedral Bi.", "Our list of phases has no other structure of this formula, so none was compared."], "structure": {"cell": {"a": 6.967, "c": 3.681}, "sites": [["Zr", "4g", 0.1642, 0.6642, 0], ["Ni", "4h", 0.3772, 0.8772, 0.5], ["Bi", "2b", 0, 0, 0.5]], "relaxed_in": "r²SCAN", "before_relaxation": {"source": "a calculated one from the Alexandria database", "space_group": "P4/mbm", "cell": {"a": 7.07, "c": 3.662}, "sites": [["Zr", "4g", 0.1642, 0.6642, 0], ["Ni", "4h", 0.3777, 0.8777, 0.5], ["Bi", "2b", 0, 0, 0.5]]}}, "values": {"formation_energy_eV_per_atom": -0.42, "energy_above_hull_meV_per_atom": 53, "cohesive_energy_eV_per_atom": 5.01, "band_gap_eV": 0.0, "states_at_fermi_level_per_eV_per_atom": 0.4, "unenhanced_sommerfeld_coefficient_mJ_per_K2_per_mol_of_atoms": 0.93, "density_g_per_cm3": 9.46, "volume_Å3_per_atom": 17.87, "magnetic_order": "none", "formation_energy_with_spin_orbit_eV_per_atom": -0.393, "band_gap_with_spin_orbit_eV": 0.0, "states_at_fermi_level_with_spin_orbit_per_eV_per_atom": 0.4, "dimensions_of_bonding": 3, "is_polar": false, "nearest_neighbours_Å": {"Ni–Ni": 2.42, "Zr–Ni": 2.73, "Ni–Bi": 2.76}, "neighbours": {"Zr": "6 Ni (4 at 2.73 and 2 at 2.79 Å), 4 Bi at 3.19 Å and 7 Zr (1 at 3.24 and 6 at 3.68 Å)", "Ni": "1 Ni at 2.42 Å, 6 Zr (4 at 2.73 and 2 at 2.79 Å) and 2 Bi at 2.76 Å", "Bi": "4 Ni at 2.76 Å and 8 Zr at 3.19 Å [distorted cuboctahedron]"}, "shortest_distances_of_other_pairs_Å": {"Bi–Bi": 3.68}, "lowest_mixture_of_other_formulas": [{"formula": "Zr5NiBi3", "space_group": "P6_3/mcm", "share_of_atoms": 0.483, "formation_energy_eV_per_atom": -0.507, "structure_is_by_analogy": true}, {"formula": "ZrNi3", "space_group": "P6_3/mmc", "share_of_atoms": 0.41, "formation_energy_eV_per_atom": -0.441, "structure_is_from": "the Materials Project"}, {"formula": "Zr3Ni4Bi4", "space_group": "I-42m", "share_of_atoms": 0.107, "formation_energy_eV_per_atom": -0.445, "structure_is_from": "OQMD"}], "energy_above_that_mixture_meV_per_atom": 53}, "notes_on_the_results": {"notes": ["No lower state came from starting with parallel spins."]}, "run_times": {"relaxation_and_ground_state": ["The learned potential PET-OMat, first guess at the structure, which DFT may not use (10 atoms): 8 s on 4 vCPUs (AMD EPYC).", "r²SCAN single point, 5 runs (10 atoms): from 9 s (180 k-points, light settings) to 16 s (450 k-points) on 4 vCPUs (AMD EPYC), summing to 62 s.", "r²SCAN relaxation (10 atoms, 216 k-points, 5 steps): 21 s on 4 vCPUs (AMD EPYC).", "r²SCAN single point with band energies (10 atoms, 252 k-points, bands at 138 k-points): 11 s on 16 vCPUs (AMD EPYC).", "r²SCAN single point with density of states (10 atoms, 108 k-points, 864-point k-mesh for the density of states): 18 s on 4 vCPUs (AMD EPYC).", "r²SCAN+SOC single point with density of states (10 atoms, 108 k-points, 864-point k-mesh for the density of states): 23 s on 16 vCPUs (AMD EPYC).", "Together these used 16 vCPU-minutes."]}}